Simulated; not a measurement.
{"formula": "Mg2AlGe", "space_group": "P2_1/m", "property": "relaxed structure and formation energy", "method": {"name": "r²SCAN", "program": "dft", "known_error": "On alloys and other crystals with few anions or none in our tests, it missed measured formation enthalpies by 0.05 eV per atom and volumes by 1.5% on average. Its competing phases and elements may have used any of our builds. Put on one zero, their energies agreed within 0.13 meV per atom in nine of ten, but about one magnetic run in fifty ended in another state."}, "notes": ["The hull is built from a list of measured and predicted phases of these elements, in the same method. Most of those were relaxed by a learned potential and then loosely by DFT, which in a few left the potential's cell as it was.", "The states at the Fermi level are averaged over about 0.1 eV.", "A label such as Mg1 counts that element's sites, in the structure's order.", "The formation energy is relative to hcp Mg, fcc Al and diamond Ge.", "Our list of phases has no other structure of this formula, so none was compared."], "caution": "Some of these results are doubtful; see the notes after them.", "structure": {"cell": {"a": 5.785, "b": 3.952, "c": 6.861, "beta": 100.72}, "sites": [["Mg", "2e", 0.107, 0.25, 0.3715], ["Mg", "2e", 0.7098, 0.25, 0.9125], ["Al", "2e", 0.5897, 0.25, 0.3682], ["Ge", "2e", 0.2005, 0.25, 0.7944]], "relaxed_in": "r²SCAN", "before_relaxation": {"source": "a guess, made by putting other elements into a known structure and scaling its cell", "space_group": "P2_1/m", "cell": {"a": 5.652, "b": 3.775, "c": 8.226, "beta": 107.39}, "sites": [["Mg", "2e", 0.2055, 0.25, 0.4249], ["Mg", "2e", 0.7164, 0.25, 0.9334], ["Al", "2e", 0.6541, 0.25, 0.2803], ["Ge", "2e", 0.1544, 0.25, 0.7826]]}}, "values": {"formation_energy_eV_per_atom": -0.092, "energy_above_hull_meV_per_atom": 172, "cohesive_energy_eV_per_atom": 2.82, "band_gap_eV": 0.0, "states_at_fermi_level_per_eV_per_atom": 0.21, "unenhanced_sommerfeld_coefficient_mJ_per_K2_per_mol_of_atoms": 0.49, "density_g_per_cm3": 3.19, "volume_Å3_per_atom": 19.27, "magnetic_order": "none", "dimensions_of_bonding": 3, "is_polar": false, "nearest_neighbours_Å": {"Al–Ge": 2.67, "Mg–Ge": 2.76}, "neighbours": {"Mg1": "3 Ge (2 at 2.76 and 1 at 2.85 Å), 4 Al (1 at 2.80, 1 at 2.99 and 2 at 3.00 Å) and 4 Mg (2 at 3.06 and 2 at 3.10 Å)", "Mg2": "4 Ge (2 at 2.80, 1 at 2.91 and 1 at 3.09 Å), 3 Al (2 at 3.06 and 1 at 3.33 Å) and 2 Mg at 3.10 Å", "Al": "2 Ge at 2.67 Å, 7 Mg at 2.80 to 3.33 Å and 2 Al at 2.99 Å", "Ge": "2 Al at 2.67 Å and 7 Mg at 2.76 to 3.09 Å"}, "shortest_distances_of_other_pairs_Å": {"Ge–Ge": 3.95}, "lowest_mixture_of_other_formulas": [{"formula": "Mg2Ge", "space_group": "Fm-3m", "share_of_atoms": 0.75, "formation_energy_eV_per_atom": -0.351, "structure_is_from": "the Materials Project"}, {"formula": "Al", "share_of_atoms": 0.25}], "energy_above_that_mixture_meV_per_atom": 172}, "notes_on_the_results": {"notes": ["DFT reaches this structure both by itself and after a learned potential has taken the relaxation's first steps. No distortion of lower symmetry was looked for, except any that an order of spins or orbitals brings, so the crystal may be unstable against one.", "The crystal's relaxation moved far from the starting structure.", "No moments survive from a start with parallel spins."]}, "run_times": {"relaxation_and_ground_state": ["The learned potential PET-MAD, first guess at the structure, which DFT may not use (8 atoms): 17 s on 4 vCPUs (AMD EPYC).", "r²SCAN single point, 4 runs (8 atoms): from 5 s (210 k-points, light settings) to 9 s (210 k-points, spin-polarised, light settings) on 4 vCPUs (AMD EPYC), summing to 29 s.", "r²SCAN single point (8 atoms, 540 k-points): 8 s on 16 vCPUs (Intel Xeon).", "r²SCAN relaxation, 2 runs (8 atoms, 7 steps): 5 s (240 k-points) and 19 s (540 k-points) on 16 vCPUs.", "r²SCAN relaxation, 2 runs (8 atoms, 96 k-points): 6 s (2 steps) and 13 s (11 steps) on 4 vCPUs (AMD EPYC).", "r²SCAN single point with band energies (8 atoms, 280 k-points, bands at 396 k-points): 8 s on 16 vCPUs (Intel Xeon).", "Together these used 15 vCPU-minutes."]}}